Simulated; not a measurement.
{"formula": "K2TlLaCl6", "space_group": "P2_1/c", "property": "Bader charges", "method": {"name": "r²SCAN+rVV10, with Bader's analysis of the density", "program": "our DFT code", "known_error": "In our tests on over 100 crystals, our DFT code's and VASP's mean charges of an element differed by 0.01 e in the median, and by about 0.3 e at most, in perchlorates, where our DFT code's match a calculation with all the electrons."}, "notes": ["A Bader charge is not an oxidation state: in a salt it's usually smaller, and in an alloy it also counts how the atoms share the space.", "Our own script averages the atoms' charges, and gives any maximum of the density on a bond between two like atoms of a non-metal or metalloid to those atoms.", "The values leave out spin–orbit coupling.", "The remaining notes are on the crystal's structure and ground state.", "Without spin–orbit coupling, the gap in r²SCAN+rVV10 of a halide of Tl or Pb is typically about 10% too narrow.", "With spin–orbit coupling a gap in r²SCAN+rVV10 is usually too narrow, so it needn't be nearer the real one than the gap without."], "structure": {"cell": {"a": 7.435, "b": 8.148, "c": 12.391, "beta": 121.61}, "sites": [["K", "4e", 0.2, 0.0869, 0.7375], ["Tl", "2a", 0, 0, 0], ["La", "2d", 0.5, 0, 0.5], ["Cl", "4e", 0.1363, 0.1698, 0.4422], ["Cl", "4e", 0.2511, 0.7167, 0.4105], ["Cl", "4e", 0.4201, 0.0779, 0.26]], "relaxed_in": "r²SCAN+rVV10", "starting_structure": "a calculated one from the Alexandria database"}, "values": {"mean_charges_e": {"K": 0.87, "Tl": 0.75, "La": 2.11, "Cl": -0.77}, "mean_basin_volumes_Å3": {"K": 22.0, "Tl": 32.2, "La": 20.6, "Cl": 36.6}}, "ground_state": {"method": "r²SCAN+rVV10", "program": "our DFT code", "energy_above_hull_meV_per_atom": 68, "magnetic_order": "none"}, "run_times": {"this_property": ["Our DFT code, r²SCAN+rVV10 single point with Bader charges (20 atoms, 60 k-points): 21 s on 16 vCPUs (Intel Xeon)."]}}